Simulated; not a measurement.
{"formula": "CrSb2", "space_group": "Pnnm", "property": "formation and cohesive energy", "units": {"formation energy": "eV per atom", "cohesive energy": "eV per atom"}, "notes": ["The measured volume is a single paper's, mostly at room temperature, and other papers' can differ from it by 1 or 2%.", "These energies are for 0 K, without zero-point motion, and without spin–orbit coupling unless their method names it.", "The starting structure is a measured one from the Crystallography Open Database, with 6 atoms in the primitive cell.", "Each ground state has the lowest of a few collinear magnetic orders, which needn't be the real crystal's.", "A method without structure_from relaxed the crystal itself. Its time sums all of its runs on this crystal, with any search of magnetic orders. A method with structure_from starts from that ground state, whose runs its time leaves out, and so does one with relaxed_again_from, which then relaxes the crystal by its own method. Runs on elements and free atoms, which many crystals share, are mostly left out too. Machines differ, so like runs' times can differ severalfold. K-points are counted before symmetry."], "caution": "Some of these results are doubtful; see the notes after them.", "calculated": {"the local density approximation": [{"method": "LDA", "program": "our DFT code", "notes": ["Its PAW files were made for PBE, and in tests two programs' LDA formation energies typically differed by 0.01 eV per atom, and by 0.02 in oxides."], "values": {"formation energy": 0.124}, "volume_above_measured_percent": -6.3, "magnetic_order": "antiferromagnetic", "vCPU_hours": 8.1, "longest_run": "Our DFT code, LDA single point (24 atoms, 320 k-points, spin-polarised): 5.8 min on 16 vCPUs (Intel Xeon)"}], "GGAs": [{"method": "AM05", "program": "VASP 6.6.1", "values": {"formation energy": 0.086}, "volume_above_measured_percent": -3.5, "magnetic_order": "antiferromagnetic"}, {"method": "BLYP", "program": "our DFT code", "values": {"formation energy": 0.135}, "volume_above_measured_percent": 10.4, "magnetic_order": "antiferromagnetic", "vCPU_hours": 5.6, "longest_run": "Our DFT code, BLYP relaxation (24 atoms, 32 k-points, spin-polarised, 6 steps): 4.3 min on 16 vCPUs (Intel Xeon)"}, {"method": "PBE", "program": "our DFT code", "values": {"formation energy": 0.052}, "volume_above_measured_percent": 2.0, "magnetic_order": "antiferromagnetic", "vCPU_hours": 5.8, "longest_run": "Our DFT code, PBE relaxation (24 atoms, 48 k-points, spin-polarised, 6 steps): 8.2 min on 16 vCPUs (Intel Xeon)"}, {"method": "PBEsol", "program": "our DFT code", "values": {"formation energy": 0.064}, "volume_above_measured_percent": -3.2, "magnetic_order": "antiferromagnetic", "vCPU_hours": 11, "longest_run": "Our DFT code, PBEsol relaxation (24 atoms, 80 k-points, spin-polarised, 6 steps): 11 min on 16 vCPUs (Intel Xeon)"}, {"method": "PBEsol", "program": "VASP 6.6.1", "values": {"formation energy": 0.064}, "volume_above_measured_percent": -3.1, "magnetic_order": "antiferromagnetic"}, {"method": "revPBE", "program": "our DFT code", "values": {"formation energy": 0.035}, "volume_above_measured_percent": 4.5, "magnetic_order": "antiferromagnetic", "vCPU_hours": 2.3, "longest_run": "Our DFT code, revPBE single point (12 atoms, 112 k-points, spin-polarised, light settings): 94 s on 4 vCPUs (Intel Xeon)"}, {"method": "RPBE", "program": "our DFT code", "values": {"formation energy": 0.028}, "volume_above_measured_percent": 5.5, "magnetic_order": "antiferromagnetic", "vCPU_hours": 2.9, "longest_run": "Our DFT code, RPBE single point with band energies (12 atoms, 320 k-points, bands at 260 k-points, spin-polarised): 1.8 min on 16 vCPUs (Intel Xeon)"}], "GGAs with dispersion forces": [{"method": "BEEF-vdW", "program": "VASP 6.6.1", "values": {"formation energy": 0.052}, "volume_above_measured_percent": 5.9, "magnetic_order": "antiferromagnetic"}, {"method": "optB86b-vdW", "program": "VASP 6.6.1", "values": {"formation energy": 0.062}, "volume_above_measured_percent": 0.1, "magnetic_order": "antiferromagnetic"}, {"method": "optB88-vdW", "program": "VASP 6.6.1", "values": {"formation energy": 0.064}, "volume_above_measured_percent": 2.9, "magnetic_order": "antiferromagnetic"}, {"method": "PBE+D3", "program": "our DFT code", "caution": "Some of these results are doubtful; see the notes after them.", "values": {"formation energy": -0.052}, "volume_above_measured_percent": -2.3, "magnetic_order": "antiferromagnetic", "vCPU_hours": 4.3, "longest_run": "Our DFT code, PBE+D3 relaxation (6 atoms, 270 k-points, spin-polarised, 24 steps): 3.7 min on 16 vCPUs (Intel Xeon)"}, {"method": "rev-vdW-DF2", "program": "VASP 6.6.1", "values": {"formation energy": 0.071}, "volume_above_measured_percent": 0.5, "magnetic_order": "antiferromagnetic"}, {"method": "revPBE+D3", "program": "our DFT code", "caution": "Some of these results are doubtful; see the notes after them.", "values": {"formation energy": -0.152}, "volume_above_measured_percent": -2.9, "magnetic_order": "antiferromagnetic", "vCPU_hours": 3.4, "longest_run": "Our DFT code, revPBE+D3 single point (12 atoms, 128 k-points, spin-polarised, light settings): 3.8 min on 4 vCPUs (Intel Xeon)"}, {"method": "rVV10", "program": "VASP 6.6.1", "values": {"formation energy": 0.126}, "volume_above_measured_percent": 5.2, "magnetic_order": "antiferromagnetic"}, {"method": "vdW-DF-cx", "program": "VASP 6.6.1", "values": {"formation energy": 0.057}, "volume_above_measured_percent": -1.7, "magnetic_order": "antiferromagnetic"}, {"method": "vdW-DF2", "program": "VASP 6.6.1", "values": {"formation energy": 0.151}, "volume_above_measured_percent": 15.6, "magnetic_order": "antiferromagnetic"}, {"method": "vdW-DF3-opt2", "program": "VASP 6.6.1", "values": {"formation energy": 0.074}, "volume_above_measured_percent": 0.0, "magnetic_order": "antiferromagnetic"}], "meta-GGAs": [{"method": "LAK", "program": "VASP 6.6.1", "values": {"formation energy": 0.016}, "volume_above_measured_percent": 11.2, "magnetic_order": "antiferromagnetic"}, {"method": "r²SCAN", "program": "our DFT code", "values": {"formation energy": -0.082, "cohesive energy": 2.94}, "volume_above_measured_percent": 3.7, "magnetic_order": "antiferromagnetic", "vCPU_hours": 5.4, "longest_run": "Our DFT code, r²SCAN relaxation (24 atoms, 81 k-points, spin-polarised, 7 steps): 4.5 min on 16 vCPUs (AMD EPYC)"}, {"method": "r²SCAN", "program": "VASP 6.6.1", "values": {"formation energy": -0.082, "cohesive energy": 2.93}, "volume_above_measured_percent": 3.9, "magnetic_order": "antiferromagnetic"}, {"method": "r²SCAN", "program": "ABINIT 10.8.3", "values": {"formation energy": -0.088}, "volume_above_measured_percent": 4.0, "magnetic_order": "antiferromagnetic"}, {"method": "r²SCAN+D3", "program": "our DFT code", "caution": "Some of these results are doubtful; see the notes after them.", "values": {"formation energy": -0.131}, "volume_above_measured_percent": 0.9, "magnetic_order": "antiferromagnetic", "vCPU_hours": 5.9, "longest_run": "Our DFT code, r²SCAN+D3 relaxation (24 atoms, 81 k-points, spin-polarised, 7 steps): 4.5 min on 16 vCPUs (AMD EPYC)"}, {"method": "r²SCAN+D4", "program": "our DFT code", "values": {"formation energy": -0.112}, "volume_above_measured_percent": 1.9, "magnetic_order": "antiferromagnetic", "vCPU_hours": 5.3, "longest_run": "Our DFT code, r²SCAN+D4 relaxation (24 atoms, 81 k-points, spin-polarised, 7 steps): 5.0 min on 16 vCPUs (AMD EPYC)"}, {"method": "r²SCAN+rVV10", "program": "our DFT code", "values": {"formation energy": -0.088, "cohesive energy": 3.2}, "volume_above_measured_percent": 2.0, "magnetic_order": "antiferromagnetic", "vCPU_hours": 6.6, "longest_run": "Our DFT code, r²SCAN+rVV10 relaxation (24 atoms, 81 k-points, spin-polarised, 7 steps): 5.4 min on 16 vCPUs (AMD EPYC)"}, {"method": "SCAN", "program": "VASP 6.6.1", "values": {"formation energy": -0.028}, "volume_above_measured_percent": 1.5, "magnetic_order": "antiferromagnetic"}, {"method": "r²SCAN+rVV10, corrected for spin–orbit coupling", "program": "our DFT code", "structure_from": "r²SCAN+rVV10", "spin_orbit_shift_from": {"formation energy": "r²SCAN+rVV10+SOC in our DFT code"}, "values": {"formation energy": -0.087}, "vCPU_hours": 2.8, "longest_run": "Our DFT code, r²SCAN+rVV10+SOC single point with density of states (12 atoms, 80 k-points, 640-point k-mesh for the density of states): 8.9 min on 16 vCPUs (Intel Xeon)"}, {"method": "r²SCAN, corrected for spin–orbit coupling", "program": "our DFT code", "structure_from": "r²SCAN", "spin_orbit_shift_from": {"formation energy": "r²SCAN+SOC in our DFT code"}, "values": {"formation energy": -0.081}, "vCPU_hours": 1.8, "longest_run": "Our DFT code, r²SCAN+SOC single point with density of states (12 atoms, 80 k-points, 640-point k-mesh for the density of states): 5.4 min on 16 vCPUs (AMD EPYC)"}], "hybrid functionals": [{"method": "HSE06", "program": "our DFT code", "values": {"formation energy": -0.122}, "volume_above_measured_percent": 4.2, "magnetic_order": "antiferromagnetic, undecided", "vCPU_hours": 23, "longest_run": "Our DFT code, HSE06 relaxation (12 atoms, 48 k-points, spin-polarised, 6 steps): 48 min on 16 vCPUs (Intel Xeon)"}, {"method": "HSE06+D3", "program": "our DFT code", "caution": "Some of these results are doubtful; see the notes after them.", "values": {"formation energy": -0.264}, "volume_above_measured_percent": -2.0, "magnetic_order": "antiferromagnetic", "vCPU_hours": 22, "longest_run": "Our DFT code, HSE06+D3 relaxation (12 atoms, 48 k-points, spin-polarised, 12 steps): 32 min on 16 vCPUs (AMD EPYC)"}, {"method": "HSEsol", "program": "our DFT code", "values": {"formation energy": -0.128}, "volume_above_measured_percent": 0.4, "magnetic_order": "antiferromagnetic, undecided", "vCPU_hours": 17, "longest_run": "Our DFT code, HSEsol relaxation (12 atoms, 48 k-points, spin-polarised, 6 steps): 24 min on 16 vCPUs (AMD EPYC)"}, {"method": "PBE0", "program": "our DFT code", "values": {"formation energy": -0.124}, "volume_above_measured_percent": 3.9, "magnetic_order": "antiferromagnetic, undecided", "vCPU_hours": 24, "longest_run": "Our DFT code, PBE0 relaxation (12 atoms, 48 k-points, spin-polarised, 6 steps): 44 min on 16 vCPUs (Intel Xeon)"}, {"method": "r²SCAN0", "program": "our DFT code", "values": {"formation energy": -0.163}, "volume_above_measured_percent": 5.4, "magnetic_order": "antiferromagnetic, undecided", "vCPU_hours": 21, "longest_run": "Our DFT code, r²SCAN0 relaxation (12 atoms, 48 k-points, spin-polarised, 8 steps): 28 min on 16 vCPUs (AMD EPYC)"}, {"method": "r²SCANh", "program": "our DFT code", "values": {"formation energy": -0.118}, "volume_above_measured_percent": 4.2, "magnetic_order": "antiferromagnetic, undecided", "vCPU_hours": 16, "longest_run": "Our DFT code, r²SCANh relaxation (12 atoms, 48 k-points, spin-polarised, 6 steps): 22 min on 16 vCPUs (AMD EPYC)"}, {"method": "HSE06, corrected for spin–orbit coupling", "program": "our DFT code", "structure_from": "HSE06", "spin_orbit_shift_from": {"formation energy": "r²SCAN+SOC in our DFT code"}, "values": {"formation energy": -0.12}, "vCPU_hours": 1.5, "longest_run": "Our DFT code, r²SCAN+SOC single point with density of states (12 atoms, 80 k-points, 640-point k-mesh for the density of states): 4.0 min on 16 vCPUs (AMD EPYC)"}]}, "without_a_value": [{"methods": ["B3LYP in our DFT code"], "why": "It ran, and gave no value of this that we count. Its report says: Elemental Sb couldn't be calculated in B3LYP, so there is no formation energy."}, {"methods": ["PBE+U in our DFT code"], "why": "It ran, and gave no value of this that we count."}, {"methods": ["r²SCAN-L in VASP", "OFR2 in VASP"], "why": "It gave no result. The electrons did not reach self-consistency."}], "notes_on_the_results": {"notes_on_several_methods": [{"methods": ["PBE+D3", "revPBE+D3", "r²SCAN+D3", "HSE06+D3"], "note": "D3's coefficients change steeply with this crystal's size, which may have given it a false cell, energy, modulus or magnetic order."}]}}